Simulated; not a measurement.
{"material": "Pmmn Cu₃Sn(001) on Cmcm ZrSi₂(021)", "family": "joints between two conductors", "design": {"substrate": "ZrSi2", "film": "Cu3Sn", "fit": 1}, "method": "One abrupt interface between two stoichiometric slabs in vacuum, at 0 K, with the film strained to the substrate. Indices are on the axes of each space group's standard setting. Each crystal was relaxed beforehand in r²SCAN+rVV10 in VASP. The learned potential PET-MAD ranked its faces and endings, and with D3 chose the arrangement, and but for magnetic metals and some other magnets set the film's thinning and inner displacements and each slab's far face, which DFT holds as they are. r²SCAN+rVV10 in our DFT code (PAW, 480 eV, dipole correction) relaxed up to 6 Å on each side of the interface, and the same atoms of each slab alone, for up to three pairs of endings. The values are those of the pair with the highest work of separation less the cost of its two cuts, which is the potential's less what the bare slabs gain in DFT.", "check_against_measurements": {"summary": "The works were compared with published values for 30 pairs. The 6 pairs of solid elements, whose values rest on estimated surface energies, were 0.27 J/m² off (root mean square), but the 24 of a metal on a carbide, nitride or boride, mostly measured as liquid drops and then raised by 28% (the median by which the solid metals' calculated surface energies exceed their liquids' measured surface tensions), were 1.3 J/m² too high on average, and their differences hardly beat predicting none (1.15 against 1.26 J/m²). The work functions of 41 faces, nearly all of elements, were 0.31 eV off, and 0.11 eV too low on average. Works between other compounds, and the distance, are unchecked. About a fifth of the library was added after this comparison: most of its magnets, ordered alloys and semimetals, every crystal of over 24 atoms, and those with Pr, Nd or a noble gas.", "properties": {"work of separation": {"bar": "missed, with an error in a change of 1.18 J/m², against a bar of 0.45 and 1.44 for predicting no change", "least_change_taken_as_resolved": "1.45 J/m²"}, "contact potential": {"bar": "missed, with an error in a change of 0.41 eV, against a bar of 0.30 and 0.82 for predicting no change", "least_change_taken_as_resolved": "0.45 eV"}}}, "warnings": ["Nothing tests how far the two crystals would react in time, or whether this interface could be grown. Other faces, endings or oxygen contents can give very different values."], "substrate": {"formula": "ZrSi2", "space_group": "Cmcm", "lattice_lengths_A": [3.682, 14.811, 3.664], "face": "(021)", "cells_in_the_ending": 1, "outer_planes_before_relaxing": "Si, Si at 0.3 Å, Zr₂ at 1.2 Å, Si at 2.0 Å", "on_the_relaxed_bare_face": "each element's outermost atom lies at a depth of 0.0 Å for Si and 1.1 Å for Zr", "bare_work_function_eV": 4.88}, "film": {"formula": "Cu3Sn", "space_group": "Pmmn", "lattice_lengths_A": [4.282, 5.459, 4.757], "face": "(001)", "cells_in_the_ending": 1, "outer_planes_before_relaxing": "CuSn, Cu₂ at 0.9 Å, Cu₂ at 2.4 Å", "on_the_relaxed_bare_face": "each element's outermost atom lies at a depth of 0.0 Å for Sn and 0.5 Å for Cu", "note": "The lattice lengths are the unstrained crystal's, and the bare levels the strained film's.", "bare_work_function_eV": 4.62}, "fit": "4 cells of Cu₃Sn(001) on 3 of ZrSi₂(021), with [2-10] along [31-2], in 91.3 Å² and 168 atoms; the film is strained by +1.2% and −3.5% in the plane and +1.6% along its normal", "values": {"work_of_separation_J_per_m2": 1.92, "shortest_distance_across_A": 2.37, "contact_potential_eV": -0.26}, "standard_errors": {}, "definitions": {"work_of_separation_J_per_m2": "The energy to part the interface into two relaxed slabs, with the film still strained.", "shortest_distance_across_A": "The shortest distance between an atom of the substrate and one of the film.", "contact_potential_eV": "The film's work function less the substrate's, on the bare faces that join."}, "search": ["the learned potential PET-MAD, with D3's dispersion, relaxed 32 placings, and has a work of separation of 2.19 J/m² for this one", "ZrSi₂ ends, before relaxing and in one cell of its face, in Si, Si at 0.3 Å, Zr₂ at 1.2 Å, Si at 2.0 Å", "Cu₃Sn ends, before relaxing and in one cell of its face, in CuSn, Cu₂ at 0.9 Å, Cu₂ at 2.4 Å"], "other_endings": [], "bonding": "shortest distance across 2.37 Å (Cu–Si, the film's atom first); contacts within 1.17 times their covalent radii and 0.7 Å of both atoms' shortest: Cu–Si 15.3 per nm² at 2.37–2.68 Å, Sn–Si 3.3 per nm² at 2.64–2.77 Å, Cu–Zr 4.4 per nm² at 2.83–2.95 Å, Sn–Zr 4.4 per nm² at 2.90–3.13 Å", "structure": {"cell_A": [[5.523, 8.262, 0.0], [-5.523, 8.262, 0.0], [0.0, 0.0, 40.32]], "symbols": "Si Si Zr Zr Si Si Si Si Zr Zr Si Si Si Si Zr Zr Si Si Si Si Zr Zr Si Si Si Si Zr Zr Si Si Si Si Zr Zr Si Si Si Si Zr Zr Si Si Si Si Zr Zr Si Si Si Si Zr Zr Si Si Si Si Zr Zr Si Si Si Si Zr Zr Si Si Si Si Zr Zr Si Si Sn Cu Cu Cu Cu Cu Cu Sn Sn Cu Cu Cu Cu Cu Cu Sn Sn Cu Cu Cu Cu Cu Cu Sn Sn Cu Cu Cu Cu Cu Cu Sn Sn Cu Cu Cu Cu Cu Cu Sn Sn Cu Cu Cu Cu Cu Cu Sn Sn Cu Cu Cu Cu Cu Cu Sn Sn Cu Cu Cu Cu Cu Cu Sn Sn Cu Cu Cu Cu Cu Cu Sn Sn Cu Cu Cu Cu Cu Cu Sn Sn Cu Cu Cu Cu Cu Cu Sn Sn Cu Cu Cu Cu Cu Cu Sn", "substrate_atoms": 72, "positions_from_the_learned_potential_A": [[0.0, 13.19, 6.89], [0.0, 9.34, 7.36], [-3.68, 6.7, 7.96], [1.84, 11.4, 8.12], [1.84, 8.65, 8.83], [0.0, 13.38, 9.21], [-0.0, 11.18, 10.14], [-3.68, 7.77, 10.56], [1.84, 13.32, 11.23], [1.84, 9.7, 11.49], [0.0, 15.24, 12.16], [0.0, 11.8, 12.5], [-0.0, 9.6, 13.46], [-3.68, 6.16, 13.8], [1.84, 11.7, 14.48], [0.01, 16.35, 14.73], [-0.01, 13.63, 15.41], [0.0, 10.19, 15.81], [-3.73, 8.02, 16.79], [1.78, 12.82, 17.08], [1.86, 10.04, 17.74], [-0.05, 14.71, 17.98], [0.09, 12.01, 18.72], [0.09, 8.33, 19.2], [1.84, 4.93, 6.89], [-3.68, 9.34, 7.36], [3.68, 6.7, 7.96], [-1.84, 11.4, 8.12], [-1.84, 8.65, 8.83], [1.84, 5.12, 9.21], [1.84, 2.92, 10.14], [3.68, 7.77, 10.56], [-1.84, 13.32, 11.23], [-1.84, 9.7, 11.49], [1.84, 6.97, 12.16], [1.84, 3.53, 12.5], [-3.68, 9.6, 13.46], [3.68, 6.16, 13.8], [-1.84, 11.69, 14.5], [1.83, 8.09, 14.73], [1.86, 5.36, 15.41], [-3.68, 10.19, 15.81], [3.68, 7.93, 16.63], [-1.84, 12.73, 17.18], [-1.84, 9.99, 17.77], [1.9, 6.45, 17.98], [1.76, 3.75, 18.72], [-3.77, 8.33, 19.2], [-1.84, 4.93, 6.89], [3.68, 9.34, 7.36], [0.0, 6.7, 7.96], [-0.0, 3.14, 8.12], [0.0, 0.39, 8.83], [-1.84, 5.12, 9.21], [-1.84, 2.92, 10.14], [0.0, 7.77, 10.56], [0.0, 5.05, 11.23], [-0.0, 1.44, 11.49], [-1.84, 6.97, 12.16], [-1.84, 3.53, 12.5], [3.68, 9.6, 13.46], [-0.0, 6.16, 13.8], [0.0, 3.43, 14.48], [-1.84, 8.08, 14.77], [-1.84, 5.37, 15.4], [3.68, 10.19, 15.78], [0.05, 8.02, 16.79], [0.07, 4.56, 17.08], [-0.02, 1.78, 17.74], [-1.84, 6.49, 17.93], [-1.84, 3.83, 18.37], [3.69, 8.38, 18.9], [0.93, 12.63, 33.43], [-1.82, 4.37, 33.0], [-0.48, 6.43, 32.46], [-3.17, 6.43, 32.47], [-0.38, 4.37, 30.95], [2.25, 12.63, 30.96], [0.94, 14.7, 30.33], [-1.83, 6.43, 30.05], [0.94, 12.63, 28.55], [-1.82, 4.37, 28.33], [-0.47, 6.44, 27.64], [-3.18, 6.43, 27.65], [-0.42, 4.37, 26.15], [2.29, 12.63, 26.15], [0.92, 14.7, 25.49], [-1.83, 6.44, 25.31], [0.86, 12.63, 23.78], [-1.83, 4.36, 23.62], [-0.4, 6.43, 23.01], [-3.26, 6.44, 23.01], [-0.4, 4.33, 21.52], [2.26, 12.59, 21.52], [1.17, 14.64, 20.52], [-1.83, 6.38, 20.82], [0.93, 8.5, 33.43], [3.7, 8.5, 33.0], [-0.48, 2.3, 32.46], [2.35, 10.56, 32.47], [5.14, 8.5, 30.95], [2.25, 8.5, 30.96], [0.94, 10.56, 30.33], [3.7, 10.56, 30.05], [0.94, 8.5, 28.55], [3.7, 8.5, 28.33], [-0.47, 2.3, 27.64], [2.35, 10.56, 27.65], [5.11, 8.5, 26.15], [2.29, 8.5, 26.15], [0.94, 10.56, 25.49], [3.7, 10.51, 25.22], [1.06, 8.5, 23.76], [3.68, 8.45, 22.69], [-0.45, 2.28, 22.84], [2.31, 10.54, 22.84], [5.32, 8.42, 20.67], [2.05, 8.42, 20.65], [0.88, 10.54, 20.45], [3.69, 10.59, 20.56], [0.93, 4.37, 33.43], [-1.82, 12.63, 33.0], [-0.48, 14.7, 32.46], [2.35, 6.43, 32.47], [-0.38, 12.63, 30.95], [2.25, 4.37, 30.96], [0.94, 6.43, 30.33], [3.7, 6.43, 30.05], [0.94, 4.37, 28.55], [-1.82, 12.63, 28.33], [-0.47, 14.7, 27.64], [2.35, 6.43, 27.65], [-0.42, 12.63, 26.15], [2.29, 4.37, 26.15], [0.96, 6.44, 25.49], [3.7, 6.45, 25.09], [1.0, 4.37, 23.79], [-1.83, 12.66, 23.11], [-0.37, 14.7, 22.66], [2.22, 6.44, 22.67], [-0.16, 12.65, 21.1], [2.02, 4.37, 21.11], [0.7, 6.38, 20.53], [3.68, 6.23, 20.5], [-4.59, 8.5, 33.43], [-1.82, 8.5, 33.0], [-0.48, 10.56, 32.46], [-3.17, 10.56, 32.47], [-0.38, 8.5, 30.95], [-3.27, 8.5, 30.96], [0.94, 2.3, 30.33], [-1.83, 10.56, 30.05], [-4.59, 8.5, 28.55], [-1.82, 8.5, 28.33], [-0.47, 10.57, 27.64], [-3.18, 10.56, 27.65], [-0.42, 8.5, 26.15], [-3.23, 8.5, 26.15], [0.94, 2.3, 25.48], [-1.83, 10.61, 25.22], [-4.72, 8.49, 23.76], [-1.83, 8.51, 23.6], [-0.39, 10.58, 22.87], [-3.27, 10.58, 22.87], [-0.39, 8.52, 21.55], [-3.27, 8.51, 21.55], [0.98, 2.27, 20.44], [-1.83, 10.61, 20.66]], "relaxed_positions_A": [[0.0, 13.19, 6.89], [0.0, 9.34, 7.36], [-3.68, 6.7, 7.96], [1.84, 11.4, 8.12], [1.84, 8.65, 8.83], [0.0, 13.38, 9.21], [-0.0, 11.18, 10.14], [-3.68, 7.77, 10.56], [1.84, 13.32, 11.23], [1.84, 9.7, 11.49], [0.0, 15.24, 12.16], [0.0, 11.8, 12.5], [0.0, 9.6, 13.46], [-3.68, 6.16, 13.8], [1.84, 11.69, 14.48], [0.02, 16.36, 14.75], [-0.02, 13.62, 15.43], [-0.0, 10.18, 15.81], [-3.73, 8.04, 16.81], [1.8, 12.81, 17.11], [1.87, 10.04, 17.75], [-0.04, 14.72, 17.98], [0.09, 12.01, 18.72], [0.06, 8.34, 19.23], [1.84, 4.93, 6.89], [-3.68, 9.34, 7.36], [3.68, 6.7, 7.96], [-1.84, 11.4, 8.12], [-1.84, 8.65, 8.83], [1.84, 5.12, 9.21], [1.84, 2.92, 10.14], [3.68, 7.77, 10.56], [-1.84, 13.32, 11.23], [-1.84, 9.7, 11.49], [1.84, 6.97, 12.16], [1.84, 3.53, 12.5], [-3.68, 9.6, 13.46], [3.68, 6.16, 13.8], [-1.84, 11.69, 14.5], [1.83, 8.09, 14.75], [1.86, 5.36, 15.43], [-3.68, 10.18, 15.81], [3.68, 7.95, 16.65], [-1.84, 12.73, 17.21], [-1.84, 9.99, 17.8], [1.89, 6.46, 17.98], [1.75, 3.75, 18.72], [-3.74, 8.34, 19.23], [-1.84, 4.93, 6.89], [3.68, 9.34, 7.36], [0.0, 6.7, 7.96], [-0.0, 3.14, 8.12], [0.0, 0.39, 8.83], [-1.84, 5.12, 9.21], [-1.84, 2.92, 10.14], [0.0, 7.77, 10.56], [0.0, 5.05, 11.23], [-0.0, 1.44, 11.49], [-1.84, 6.97, 12.16], [-1.84, 3.53, 12.5], [3.68, 9.6, 13.46], [0.0, 6.16, 13.8], [0.0, 3.43, 14.48], [-1.84, 8.09, 14.78], [-1.84, 5.36, 15.4], [3.68, 10.18, 15.78], [0.05, 8.04, 16.81], [0.05, 4.55, 17.11], [-0.03, 1.78, 17.75], [-1.84, 6.51, 17.93], [-1.84, 3.85, 18.44], [3.69, 8.37, 18.94], [0.93, 12.64, 33.49], [-1.83, 4.38, 33.06], [-0.49, 6.44, 32.53], [-3.18, 6.44, 32.53], [-0.39, 4.38, 31.02], [2.25, 12.64, 31.02], [0.93, 14.71, 30.39], [-1.83, 6.44, 30.11], [0.93, 12.64, 28.62], [-1.83, 4.38, 28.4], [-0.48, 6.45, 27.71], [-3.18, 6.44, 27.71], [-0.42, 4.38, 26.21], [2.28, 12.64, 26.21], [0.92, 14.71, 25.57], [-1.83, 6.45, 25.32], [0.85, 12.64, 23.86], [-1.83, 4.36, 23.66], [-0.41, 6.43, 23.01], [-3.25, 6.43, 23.01], [-0.39, 4.33, 21.57], [2.24, 12.6, 21.57], [1.18, 14.66, 20.53], [-1.83, 6.36, 20.83], [0.93, 8.51, 33.49], [3.69, 8.51, 33.06], [-0.49, 2.31, 32.53], [2.35, 10.57, 32.53], [5.13, 8.51, 31.02], [2.25, 8.51, 31.02], [0.93, 10.57, 30.39], [3.69, 10.57, 30.11], [0.93, 8.51, 28.62], [3.69, 8.51, 28.4], [-0.48, 2.31, 27.71], [2.34, 10.57, 27.71], [5.1, 8.51, 26.21], [2.28, 8.51, 26.21], [0.93, 10.57, 25.59], [3.69, 10.51, 25.23], [1.03, 8.51, 23.85], [3.69, 8.45, 22.75], [-0.43, 2.27, 22.88], [2.29, 10.54, 22.88], [5.31, 8.42, 20.68], [2.06, 8.42, 20.68], [0.9, 10.55, 20.49], [3.69, 10.59, 20.6], [0.93, 4.38, 33.49], [-1.83, 12.64, 33.06], [-0.49, 14.7, 32.53], [2.35, 6.44, 32.53], [-0.39, 12.64, 31.02], [2.25, 4.38, 31.02], [0.93, 6.44, 30.39], [3.69, 6.44, 30.11], [0.93, 4.38, 28.62], [-1.83, 12.64, 28.4], [-0.48, 14.71, 27.71], [2.34, 6.44, 27.71], [-0.42, 12.64, 26.21], [2.28, 4.38, 26.21], [0.94, 6.45, 25.57], [3.69, 6.46, 25.08], [1.0, 4.38, 23.87], [-1.83, 12.7, 23.07], [-0.32, 14.73, 22.66], [2.18, 6.47, 22.67], [-0.15, 12.66, 21.09], [2.0, 4.39, 21.09], [0.68, 6.39, 20.53], [3.68, 6.22, 20.52], [-4.6, 8.51, 33.49], [-1.83, 8.51, 33.06], [-0.49, 10.57, 32.53], [-3.18, 10.57, 32.53], [-0.39, 8.51, 31.02], [-3.28, 8.51, 31.02], [0.93, 2.31, 30.39], [-1.83, 10.57, 30.11], [-4.59, 8.51, 28.62], [-1.83, 8.51, 28.4], [-0.48, 10.58, 27.71], [-3.18, 10.57, 27.71], [-0.42, 8.51, 26.21], [-3.24, 8.51, 26.21], [0.93, 2.31, 25.59], [-1.83, 10.64, 25.22], [-4.7, 8.51, 23.85], [-1.83, 8.54, 23.62], [-0.39, 10.61, 22.87], [-3.28, 10.61, 22.87], [-0.35, 8.52, 21.59], [-3.31, 8.52, 21.59], [0.96, 2.28, 20.48], [-1.83, 10.61, 20.68]], "largest_force_eV_per_A": 0.018}, "run_times": ["structure search with the learned potential PET-MAD and D3 (168 atoms): 295 s on 16 vCPUs (AMD EPYC).", "r²SCAN+rVV10 relaxation of a slab in our DFT code, 3 runs (72 to 168 atoms): 55 to 441 s each on 16 vCPUs (AMD EPYC, Intel Xeon).", "r²SCAN+rVV10 single point of a slab in our DFT code (168 atoms): 223 s on 60 vCPUs (AMD EPYC).", "r²SCAN+rVV10 single point of a slab in our DFT code, 2 runs (72 to 96 atoms): 47 to 96 s each on 16 vCPUs (AMD EPYC)."]}